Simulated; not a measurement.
{"formula": "Ni2GeS3", "space_group": "Cc", "property": "electric field gradients and quadrupole couplings", "method": {"name": "r²SCAN", "program": "our DFT code", "known_error": "In our tests on 74 crystals, none a known magnet or with a U, 83 quadrupole couplings lay typically 10% from the measured ones, but small ones can be far off, and in four salts with nearly degenerate d orbitals Fe's Mössbauer splittings were mostly 1.6 to 3 times too large."}, "notes": ["The gradients are for atoms at rest. Vzz is the tensor's principal value of largest size. A coupling is the size of eQVzz/h, for the isotope's tabulated quadrupole moment Q (Stone, IAEA, INDC(NDS)-0833, 2021). A site's number counts its element's sites in the structure's order.", "The gradients are those of the magnetic state, whose order, uneven filling of the orbitals or slight distortion can give a site a gradient or an asymmetry that the structure's symmetry forbids. Where it makes a site's atoms differ, the largest is given. An NQR line leaves out the hyperfine field of that order, which would split it.", "The remaining notes are on the crystal's structure and ground state.", "Without a U, r²SCAN can turn an insulating sulfide or selenide with moments into a metal, as r²SCAN did GaV₄S₈ in our tests, though most such metals had no gap in HSE06 either."], "caution": "Some of these results are doubtful; see the notes after them.", "values": {"sites": {"Ni1": {"Vzz_1e21_V_per_m2": -2.02, "asymmetry": 0.57, "isotope": "61Ni", "quadrupole_coupling_size_MHz": 7.92, "highest_NQR_line_MHz": 4.17}, "Ni2": {"Vzz_1e21_V_per_m2": -1.67, "asymmetry": 0.99, "isotope": "61Ni", "quadrupole_coupling_size_MHz": 6.55, "highest_NQR_line_MHz": 3.77}, "Ge": {"Vzz_1e21_V_per_m2": -4.82, "asymmetry": 0.67, "isotope": "73Ge", "quadrupole_coupling_size_MHz": 22.9, "highest_NQR_line_MHz": 3.67}, "S1": {"Vzz_1e21_V_per_m2": -10.1, "asymmetry": 0.61, "Vzz_axis": "at 32° to its shortest bond (to Ni)", "isotope": "33S", "quadrupole_coupling_size_MHz": 17.0, "highest_NQR_line_MHz": 9.0}, "S2": {"Vzz_1e21_V_per_m2": 11.2, "asymmetry": 0.04, "Vzz_axis": "towards a neighbouring Ge", "isotope": "33S", "quadrupole_coupling_size_MHz": 18.8, "highest_NQR_line_MHz": 9.43}, "S3": {"Vzz_1e21_V_per_m2": 11.4, "asymmetry": 0.03, "Vzz_axis": "towards a neighbouring Ge", "isotope": "33S", "quadrupole_coupling_size_MHz": 19.1, "highest_NQR_line_MHz": 9.53}}}, "structure": {"cell": {"a": 6.33, "b": 10.995, "c": 6.239, "beta": 109.24}, "sites": [["Ni", "4a", 0, 0.0851, 0], ["Ni", "4a", 0.0047, 0.2492, 0.5063], ["Ge", "4a", 0.018, 0.4103, 0.0218], ["S", "4a", 0.3689, 0.0894, 0.1226], ["S", "4a", 0.372, 0.2587, 0.6351], ["S", "4a", 0.3992, 0.4187, 0.1313]], "relaxed_in": "r²SCAN", "starting_structure": "a calculated one from the Alexandria database"}, "ground_state": {"method": "r²SCAN", "program": "our DFT code", "energy_above_hull_meV_per_atom": 106, "magnetic_order": "antiferromagnetic", "kind_of_order_is_decided_in_this_method": false}, "notes_on_the_results": {"notes": ["By Löwdin's projections, S1's p orbital along the axis of Vzz holds 1.69 electrons, and the two across it 1.41 each on average; S2's p orbital along the axis of Vzz holds 1.33 electrons, and the two across it 1.64 each on average; S3's p orbital along the axis of Vzz holds 1.33 electrons, and the two across it 1.63 each on average. These counts move charge from anions to cations, so they compare only between sites with like neighbours, and to about 0.03 electron. In our tests such counts followed large changes of a gradient, but not always those of about 10%.", "The gradient at Ni1 and Ni2 is less sure than the known error says. In our repeats of gradients over 0.3 × 10²¹ V/m² that passed our other checks, our DFT code's and VASP's sizes differed by over a quarter at 17 of 48 sites of Ni and 12 of 44 of Ir, against 4% of all others.", "At Ni1, Ni2 and Ge, a coarser mesh of k-points may change the gradient by up to a quarter, or by 0.04 × 10²¹ V/m² where it is small.", "Where the asymmetry is near 1, Vzz's sign and axis say little.", "The remaining notes are on the crystal's structure and ground state.", "The magnetic order is undecided, since the lowest states are too close to rank with confidence. DFT often gives a metal weak moments that the real one lacks, so this one's may not be real."]}, "run_times": {"this_property": ["Our DFT code, r²SCAN single point with electric field gradients, 2 runs (24 atoms, spin-polarised): 4.6 min (256 k-points) and 11 min (500 k-points) on 16 vCPUs.", "Our DFT code, r²SCAN single point (24 atoms, 256 k-points, spin-polarised): 4.5 min on 16 vCPUs (AMD EPYC).", "Together these used 5.3 vCPU-hours."]}}